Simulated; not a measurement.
{"formula": "BaFeF4", "space_group": "Cmc2_1", "property": "refractive index and optical absorption", "method": {"name": "r²SCAN+U by independent particles, moved to HSE06's gap, without excitons, local fields, phonons or spin–orbit coupling", "program": "dft", "known_error": "We have no test on magnets, and in our tests on 54 other crystals with direct gaps over 1.2 eV, it missed the refractive index measured below the gap by 3% on average."}, "notes": ["In a magnet one shift for all transitions is crude, and those within an ion's own shell, which colour many such crystals, are missing.", "The onsets share the error of HSE06's gap. In our tests on 44 magnetic insulators of 3d metals, HSE06 missed the measured gap, mostly an edge of absorption, by 0.7 eV on average, and was usually too wide.", "The remaining notes are on the crystal's structure and ground state.", "In our tests on five chlorides and bromides, the gap in r²SCAN with a U was up to 1.5 eV too narrow. We have tested no fluoride, whose gap may be several eV too narrow.", "r²SCAN+U can choose the wrong magnetic order, or give one to a crystal that really has none."], "values": {"refractive_index_at_long_wavelengths": 1.56, "electronic_permittivity": 2.42, "refractive_index_at_589_nm": 1.57, "refractive_index_at_589_nm_by_polarisation": {"along a": 1.58, "along b": 1.55, "along c": 1.57}, "birefringence_at_long_wavelengths": 0.021, "birefringence_at_589_nm": 0.023, "abbe_number": 69, "onset_of_direct_absorption_at_1_per_μm_eV": 6.07, "onset_above_band_gap_eV": 2.07, "onset_of_direct_absorption_at_10_per_μm_eV": 6.19, "direct_absorption_at_589_nm_per_μm": 0, "efficiency_of_an_ideal_solar_cell_0.5_μm_thick_by_direct_absorption_percent": 0.0}, "structure": {"cell": {"a": 4.293, "b": 14.907, "c": 5.719}, "sites": [["Ba", "4a", 0, 0.1509, 0], ["Fe", "4a", 0, 0.4124, 0.035], ["F", "4a", 0, 0.0826, 0.5392], ["F", "4a", 0, 0.302, 0.2385], ["F", "4a", 0, 0.3248, 0.7627], ["F", "4a", 0, 0.4677, 0.3867]], "relaxed_in": "r²SCAN+U (U = 2.5 eV on Fe)", "starting_structure": "a measured one from the Crystallography Open Database"}, "ground_state": {"method": "r²SCAN+U", "program": "dft", "energy_above_hull_meV_per_atom": 0, "magnetic_order": "antiferromagnetic"}, "notes_on_the_results": {"notes": ["Every transition is moved up by 0.65 eV, which makes the least direct gap 4.00 eV, as in HSE06. That is also its band gap.", "The transition across r²SCAN+U's least direct gap is forbidden or nearly so: its Kane energy 2|p|²/m is under 0.01 eV. No transition at that point up to 3.0 eV higher has a mean Kane energy of 1 eV.", "Direct absorption that is under 1 per μm, but can still matter in a thick piece, begins at the least direct gap of 4.00 eV.", "The polarisations' onsets lie close together: their spread, from where one reaches 1 per μm to where all do, is 0.04 eV.", "Up to 11 eV, the mean ε₂, smoothed, has peaks of 0.43 at 6.2 eV, 0.27 at 6.9 eV and 1.1 at 8.3 eV."]}, "run_times": {"this_property": ["HSE06 single point with band energies (24 atoms, 18 k-points, bands at 1 k-point, spin-polarised): 8.7 min on 16 vCPUs (AMD EPYC).", "r²SCAN+U single point with independent-particle optics, 2 runs (24 atoms, 120 k-points, spin-polarised): 2.4 min (1 k-point for the optics, 79 empty bands) and 50 min (117 empty bands) on 16 vCPUs (AMD EPYC).", "Together these used 16 vCPU-hours."]}}